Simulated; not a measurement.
{"formula": "ZrGeO4", "space_group": "I4_1/a", "property": "point defect", "of": {"defect": "Ge on Zr's site"}, "method": {"name": "r²SCAN supercell at one k-point, searched from several starting structures in PBEsol, relaxed in VASP, given its energies by single points in our DFT code, corrected for its size, and set against HSE06's band edges", "program": "VASP 6.6.1 for the supercells' structures, with our DFT code for their energies, our DFT code for the band edges and the permittivity, and pydefect 0.10.1 for the correction", "known_error": "This sort of defect wasn't checked systematically, but donors' levels deeper than 0.1 eV were 0.4 eV from measured ones on average, and anion vacancies' 0.6 eV; formation energies were 0.5 eV off for Schottky and Frenkel pairs, nearly all in halides, and a like calculation of neutral oxygen vacancies was 0.8 eV off. All those tests but the oxygen vacancies' had VASP's energies for the supercells, and not our DFT code's. The cells weren't relaxed again in our DFT code, which would usually change the energies only slightly. A capture's relaxation and emission peak are more sensitive to that."}, "notes": ["Charges from +4 to −2 were calculated, in a supercell of 96 atoms whose images lie 9.7 Å apart. There, at one mean-value k-point, away from Γ, VASP relaxed 22 defect structures with PBEsol, and then, with r²SCAN, the best at each charge that the defect held. A relaxation stops, often at its first step in the second functional, once it is predicted to gain under 4 meV more in the first or 8 meV in the second, and that gain is counted. One that runs out of steps may have up to 50 meV left. The size correction (after Kumagai and Oba) uses a static permittivity of 14.5 to 18.4 by axis.", "The remaining notes are on the crystal's structure and ground state.", "The gap in r²SCAN is typically 20 to 30% too narrow, by our tests."], "values": {"host_band_gap_eV": 5.78, "stable_charges": [4, 0, -2], "further_charges_may_be_stable": true, "transition_levels": [{"charges": "+4/0", "above_valence_band_eV": null, "below_conduction_band_eV": null}, {"charges": "0/-2", "above_valence_band_eV": 3.68, "below_conduction_band_eV": 2.1}], "formation_energy_with_fermi_level_at_valence_band_top_eV": {"+4": null, "+3": -0.52, "+2": null, "0": 2.57, "-1": 6.47, "-2": 9.92}, "formation_energy_with_fermi_level_in_mid_gap_eV": 2.57, "growth_for_these_energies": {"favours_the_defect": "most", "chemical_potentials_from_elements_at_0_K_eV": {"Ge": -3.25, "Zr": -9.15}, "in_equilibrium_with": ["solid GeO₂ from the Materials Project"]}, "opposite_growth": {"chemical_potentials_from_elements_at_0_K_eV": {"Ge": 0.0, "Zr": -5.65}, "in_equilibrium_with": ["solid ZrO₂ from the Materials Project"], "adds_to_formation_energy_eV": 0.25}, "capture_of_a_carrier": {"charge_before": -2, "captures": "hole", "zero_phonon_line_eV": 3.45, "relaxation_energy_eV": 1.16, "mean_phonon_energy_meV": 53, "huang_rhys_factor": 21.9, "classical_barrier_to_nonradiative_capture_eV": 1.14, "emission_peak_if_radiative_eV": 2.3, "emission_width_at_300_K_eV": 0.66}}, "structure": {"origin_choice": 2, "cell": {"a": 4.872, "c": 10.595}, "sites": [["Zr", "4a", 0, 0.25, 0.125], ["Ge", "4b", 0, 0.25, 0.625], ["O", "16f", 0.172, 0.0166, 0.2935]], "relaxed_in": "r²SCAN", "starting_structure": "a measured one from the Crystallography Open Database"}, "ground_state": {"method": "r²SCAN", "program": "our DFT code", "energy_above_hull_meV_per_atom": 0, "magnetic_order": "none"}, "notes_on_the_results": {"notes": ["Aligned by the mean electrostatic potential, HSE06's valence-band top lies 0.79 eV below r²SCAN's, and its conduction-band bottom 0.38 eV above r²SCAN's, whose gap is 4.60 eV with the supercell's settings. Unless it is said below, a deep level stays put while those edges move, so its depth changes by that edge's shift.", "The formation energies and levels are from single points in our DFT code with r²SCAN, at the same k-point, on the structures that VASP relaxed: the perfect cell's and the defect's at charges of +4, +3, +2, +1, 0, −1 and −2, and also as the trapped hole distorts it. The elements' energies are our DFT code's too, as the chemical potentials are. The structures, the spins, the orbitals that decide which states count and the relaxation that follows a capture are VASP's. So are r²SCAN's own gap and band edges above, and the energy by which the perfect crystal traps a carrier, which therefore compares only roughly with the energies here.", "The level (0/−2) takes more than one electron at once (negative U), and there the charge −1 lies 0.22 eV higher.", "At a charge of 0, it has 6 O at 1.93 to 2.02 Å, where Zr had 8 O at 2.14 to 2.28 Å (of which 2 O are now 2.68 Å away), and lies 0.3 Å off the site. At a charge of −2, it has 8 O at 2.27 to 2.44 Å, where Zr had 8 O at 2.14 to 2.28 Å. At a charge of +4, it has 6 O at 1.83 to 2.04 Å, where Zr had 8 O at 2.14 to 2.28 Å (of which 2 O are now 2.80 Å away), and lies 0.6 Å off the site, and one O atom has moved 1.3 Å off its site.", "At a charge of +2 it or the atoms near it can rearrange, but the best such structure that was found didn't come out stable: it has 6 O at 1.88 to 1.99 Å, where Zr had 8 O at 2.14 to 2.28 Å (of which 2 O are now 2.78 to 2.94 Å away), and lies 0.5 Å off the site, and one O atom has moved 1.5 Å off its site.", "At a charge of −2 the defect can capture a hole from the valence-band top, which frees 3.45 eV. The atoms then move, by 2.7 amu^½ Å in mass-weighted distance, and give 1.16 eV to phonons, so the emission peaks at 2.30 eV. Of that relaxation, 0.27 eV is the correction for the cell's size, mostly for the ions' polarisation beyond it. The motion and its forces are only those within the cell. By the forces that set off that motion, the phonons' mean energy is 53 meV, and so the Huang–Rhys factor is 22. That makes the band 0.58 eV wide at half its height in the cold, and 0.66 eV at 300 K. The two states' parabolas cross 1.1 eV up, which is the classical barrier to capture without light. Any error in HSE06's gap passes into these energies. This capture is at the level (−1/−2), 3.45 eV above the valence-band top and 2.32 eV below the conduction-band bottom. That isn't among the levels above, since the state at a charge of −1 misses being stable by 0.22 eV where it comes nearest. In that state, with one unpaired electron and 41% of the atoms' spin on one Ge, it has 8 O at 2.11 to 2.40 Å, where Zr had 8 O at 2.14 to 2.28 Å. Stiff modes rule the phonons' mean energy, so the Huang–Rhys factor is a lower bound. The hole is taken from its band's edge, though by this method it first traps itself in this crystal, by 0.47 eV, which would lower the zero-phonon line by as much. In our tests in GaN, this method's emission peaks were 0.15 to 0.9 eV too low.", "With the Fermi level at the valence-band top, the formation energy is 1.74 eV at a charge of +1. By these runs that charge is never stable.", "O₂ is taken as no richer than at 1000 K and 1 bar, and all else is at 0 K. With the Fermi level near enough to the valence-band top, or less than 0.82 eV below the conduction-band bottom, its energy may be below zero, and if so it would form until it had pushed the Fermi level back.", "By this method, but for the move of the valence-band top to HSE06's, the last hole at a charge of +4 is bound hardly more deeply, if at all, than one that traps itself in the perfect crystal, which gains 0.47 eV with its self-interaction avoided. So it may belong or pass to the host, and that charge may not be stable. An electron that might trap itself beside it wasn't sought. This Ge has no valence electron left to give once the defect's charge is 0, so at +4 the further holes are on the host's atoms, some of which may have formed a new bond. Only the nearest neighbours are listed, so longer bonds may be left out. HSE06 often makes so wide a gap too narrow, by a few tenths of an eV or, in the widest, by over 2 eV, so levels may lie further from one edge or both than is given, and one just inside the true gap may be missed. The edges' error also passes into the formation energies of charged states, and of those with a shallow or localised carrier.", "At one or more charges, the potentials at the distant atoms, on which the correction for the supercell's size is aligned, disagree among themselves. So that correction is unusually uncertain there, and the values that it's likeliest to spoil aren't given.", "With two or more holes, this defect may have a lower structure than the search found, since the atoms around it can then bond or move in more ways than were tried. So the values that this is likeliest to change aren't given, and the others are for the structures that were found."]}, "run_times": {"this_property": ["Our DFT code, r²SCAN single point, 10 runs: from 4 s (12 atoms, 75 k-points) to 3.5 min (96 atoms, 1 k-point) on 4 vCPUs (Intel Xeon), summing to 18 min.", "Our DFT code, HSE06 single point with band energies (12 atoms, 4×4×4 k-mesh, bands at 4 k-points): 38 s on 16 vCPUs (AMD EPYC).", "Our DFT code, r²SCAN single point with band energies, 2 runs (12 atoms, 147 k-points): 6 s (bands at 18 k-points) and 8 s (bands at 4 k-points) on 4 vCPUs.", "Our DFT code, r²SCAN DFPT Γ-point phonons, permittivity and Born charges with their ground state (12 atoms, 75 k-points, further k-points of its own for the field's response): 14 s on 16 vCPUs (AMD EPYC).", "pydefect, finite-size charge corrections, 36 runs: 2 to 7 s each on 4 vCPUs (AMD EPYC), summing to 90 s.", "Its runs, timed or not, include those on the perfect crystal, and any on an element, but not those behind its hull of competing phases."]}}